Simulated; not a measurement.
{"property": "binding of a point defect to a dislocation", "host": "ZnO", "host_structure": "wurtzite", "dislocation": "threading edge (a-type) dislocation", "burgers_vector": "1/3⟨11-20⟩, 3.24 Å long", "line": "[0001]", "glide_plane": "{1-100}", "form": "8 ring (rings as seen along the line)", "defect": "Hg in place of Zn", "series": ["Substitutes for Zn, and its vacancy, at the threading edge (a-type) dislocation (8 ring) in ZnO, by defect", "Hg in place of Zn at the dislocations of ZnO, by dislocation"], "definition": "The defect's energy in the perfect crystal less that at its best place found at the core, each over the same cell without it, so that a positive value means attraction. The defect is defined by the atoms added and removed, and may take any shape. The main value has the Fermi level at the middle of each method's own gap, and on each side the charge that HSE06 makes stable there, among those found. The cores' own bands keep their filling.", "cell": "A periodic cell of 680 atoms, 10.4 Å long along the line, has two straight dislocations of opposite sign. Each lies 18 Å from the nearest other, and the cell was strained to cancel its mean stress, except along the line. One dislocation takes the defect.", "method": "Plane-wave PAW DFT in our DFT code, at 0 K, with no vibrations or spin–orbit coupling. Every run has a cutoff of 330 eV (the middle of its fade, and below the program's default for many elements) and Gaussian smearing of 0.01 eV. r²SCAN relaxed the structures, at its own lattice. The values in HSE06 and a dielectric-dependent r²SCAN hybrid (23.0% exact exchange, which is 1/ε∞ in r²SCAN) are single points on those. Each supercell's energy follows our DFT code's search for lower electronic states, magnetic ones included. The reference is a perfect supercell of 672 atoms with the same length along the line. Forces are under 0.02 eV/Å, at the k-point (¼, ¼, ¼). Charged cells have Kumagai and Oba's correction, with r²SCAN's static permittivity (a mean of 9.1), and the two cells are aligned by the potential at the atoms farthest from the cores. A charge counts only where our own test finds its carriers bound to the defect, and not spread through the cell or along a core. A carrier that only a hybrid's own relaxation would trap is missed.", "search": "At the core the learned potential PET-MAD made 62 relaxations, from unlike sites and from random leaps. At each charge of the main search another learned potential relaxed 42 starts. DFT relaxed 11 structures: the lowest of those and some sites picked for their strain or bonding, and at other charges its own lowest. The perfect crystal was searched likewise, with 3 in DFT.", "known_errors": "This kind of calculation missed its small check against measurements. In Si, r²SCAN binds neutral O 44% and neutral B 90% more strongly than measured, and neutral Au 53% more weakly, though measurements average over sites. A weaker check of sites, mostly against images of nitride alloys, passed with 9 of 10: in eight cases in GaN, AlN and diamond (four from one experiment) r²SCAN puts the solute on the observed side of the core, as its size alone would, and in GaN it picks the dislocation that gathers more Al, but not the one that gathers more Mg. Binding energies in other hosts, and the charge levels, are unchecked. In 15 repeats, a cell with 1.8 times the atoms changed r²SCAN's binding by 0.025 eV (3%) on average, and by up to 0.08 eV (20%) for a charged dopant in GaAs. In 5, a longer line changed it by 0.016 eV (1%) on average. In 29 random cases, two searches from different seeds, one twice as wide and neither with exchanges of atoms, gave main values within 0.05 eV in 25. For a vacancy and an interstitial in SiC they differed by 0.6 and 0.7 eV (19 and 66%). In 6 cases the energy at some charge differed by over 0.1 eV, so the other charges and the levels are less sure. On 67 bindings in 14 semiconductors, r²SCAN in VASP differed by 0.024 eV (2%) on average, and at most by 0.18 eV (43%), for Cu in InP. That leaves out five in which VASP ended in another spin state, and those in which it gave no value. In 58 tests of r²SCAN, PBEsol and RPBE on small cells, these settings gave forces within 0.5% of those at 600 eV with the default cores.", "charge": {"at_the_core": 0, "in_the_perfect_crystal": 0}, "binding_energy_eV": {"r²SCAN": 0.93, "HSE06": 0.93, "dielectric-dependent r²SCAN hybrid": 0.98}, "agreement": "All find attraction. They span 0.05 eV, or 5% of their mean size.", "by_charge": {"+2": {"r²SCAN at the core": "not calculated", "r²SCAN in the perfect crystal": "leaves holes in a band"}, "0": {"r²SCAN at the core": "5 O at 2.29–2.42 Å, 0.0 μB", "r²SCAN in the perfect crystal": "4 O at 2.23–2.24 Å, 0.0 μB", "binding_eV": {"r²SCAN": 0.93, "HSE06": 0.93}}, "−1": {"r²SCAN at the core": "4 O + 1 Zn at 2.32–2.80 Å, 1.0 μB, but not stable while the clean core is neutral, so the core itself may hold these carriers", "r²SCAN in the perfect crystal": "not calculated"}, "−2": {"r²SCAN at the core": "4 O + 1 Zn at 2.34–2.76 Å, 0.0 μB, but not stable while the clean core is neutral, so the core itself may hold these carriers", "r²SCAN in the perfect crystal": "leaves electrons in a band"}}, "charge_levels": {"about": "Transitions between the charges that count, in eV above the perfect crystal's valence edge, so with no shallow, hydrogen-like ones. HSE06 has only the charges that r²SCAN makes stable in or near its gap, at the core or in the crystal. The core's are given only within the window in which the clean core stays neutral, as judged by the clean array's bands and by opening or forming a bond to trap two carriers, with like trials of one.", "r²SCAN": {"crystal's_gap": 1.26, "in_the_perfect_crystal": "none found", "window": [0.18, 1.19], "at_the_core": "none found", "binding_eV_with_the_Fermi_level_at_the_window's_ends": [0.93, 0.93]}, "HSE06": {"crystal's_gap": 2.54, "in_the_perfect_crystal": "none found", "window": [0.21, 2.45], "at_the_core": "none found", "binding_eV_with_the_Fermi_level_at_the_window's_ends": [0.93, 0.93]}}, "by_place": {"about": "r²SCAN's binding at each unlike place that it relaxed, with the charge 0 there and in the perfect crystal.", "columns": ["x from the core's middle (Å)", "y", "the clean site's volume (% over the crystal's)", "nearest atoms", "binding (eV)"], "rows": [[1.4, 1.7, 3.1, "5 O at 2.29–2.42 Å", 0.93], [-0.2, 2.3, 6.0, "4 O at 2.27–2.33 Å", 0.93], [-0.2, -0.2, 4.4, "3 O at 2.15–2.23 Å", 0.41], [13.5, 3.1, 0.4, "4 O at 2.23–2.25 Å", 0.1, "between the dislocations"], [1.2, -1.4, -6.5, "4 O at 2.14–2.27 Å", -0.26]]}, "structures_in_r²SCAN": {"about": "Of the main states. Atoms are given in Å from the guest, with z along the line, and at the core y normal to {1-100}. The crystal's nearest neighbours are 1.97 Å apart. A Löwdin charge depends on its basis, and suits only a comparison of the two places.", "clean_core": {"period_ang": 5.21, "in_5.21_ang_of_line": {"rings_of_3_4_5_or_7_atoms": {}, "atoms_without_their_four_usual_neighbours": {"O bonded to 3 Zn": 1, "Zn bonded to 3 O": 1}}, "shortest_and_longest_bonds_ang": {"Zn–O": [1.86, 2.1]}, "least_and_greatest_bond_angle_deg": [86, 135]}, "at_the_core": {"ang_from_the_core's_middle": 2.2, "side": "away from the extra half-plane (stretched)", "clean_site's_Voronoi_volume_percent_over_the_crystal's": 3.1, "clean_site's_neighbours": {"O": 4}, "electron's_potential_energy_at_the_clean_site_over_the_far_atoms'_eV": -0.17, "nearest_atoms": "5 O at 2.29–2.42 Å", "ang_off_its_site": 0.14, "host_atoms_that_moved_over_0.3_bonds": 0, "Lowdin_charge_e": 1.26, "moment_added_to_the_cell_muB": 0.0, "atoms": ["Hg 0.00 0.00 0.00", "O -1.97 1.02 -0.58", "O 1.98 1.04 -0.59", "O 1.36 -1.84 -0.64", "O 0.01 -0.13 2.40", "O -1.42 -1.86 -0.63", "Zn -0.02 -3.06 0.02", "O 0.02 -0.14 -3.11", "Zn -1.80 0.93 -2.56", "Zn 1.82 0.96 -2.56", "Zn -1.75 2.86 0.09", "Zn 1.77 2.87 0.09", "Zn 1.29 -1.83 -2.56", "Zn -1.79 0.94 2.78", "Zn -1.35 -1.91 -2.53", "Zn 1.81 0.97 2.78"]}, "in_the_perfect_crystal": {"nearest_atoms": "4 O at 2.23–2.24 Å", "ang_off_its_site": 0.01, "host_atoms_that_moved_over_0.3_bonds": 0, "Lowdin_charge_e": 1.27, "moment_added_to_the_cell_muB": 0.0, "relaxation_volume_from_the_cell's_pressure_ang3": 9.3, "atoms": ["Hg 0.00 0.00 0.00", "O 0.00 2.11 -0.73", "O 1.82 -1.06 -0.72", "O -1.82 -1.06 -0.72", "O 0.00 -0.01 2.24", "O 0.00 0.00 -3.23", "Zn 0.00 1.91 2.65", "Zn 1.66 -0.96 2.65", "Zn -1.66 -0.97 2.65", "Zn 0.00 1.89 -2.68", "Zn -1.64 -0.95 -2.68", "Zn 1.64 -0.95 -2.68", "Zn -1.65 2.86 -0.01", "Zn 1.65 2.86 -0.01", "Zn 3.30 0.00 -0.01", "Zn -3.30 0.00 -0.01", "Zn 1.65 -2.87 -0.01", "Zn -1.65 -2.87 -0.01"]}}, "run_times": ["r²SCAN relaxation of the host alone in the dipole's cell, with a search for lower electronic states, in our DFT code (680 atoms): 58 s on one H100.", "a search of a defect's sites and shapes, with the learned potential PET-MAD, 2 runs (672 to 680 atoms): 157 to 514 s each on 16 vCPUs (AMD EPYC, Intel Xeon).", "r²SCAN relaxation of the defect in the dipole's cell, with a search for lower electronic states, in our DFT code, 11 runs (680 atoms): 38 to 121 s each on one H100.", "relaxations with a learned potential, and not DFT, 7 runs (672 to 680 atoms): 5 to 33 s each on one shared H100.", "HSE06 single point of the defect in the dipole's cell, with a search for lower electronic states, in our DFT code, 4 runs (680 atoms): 88 to 667 s each on one H100.", "HSE06 single point of the host alone in the dipole's cell, with a search for lower electronic states, in our DFT code (680 atoms): 89 s on one H100.", "r²SCAN relaxation of carriers that the clean core traps, in the dipole's cell, with a search for lower electronic states, in our DFT code, 9 runs (680 atoms): 41 to 124 s each on one H100.", "dielectric-dependent r²SCAN hybrid single point of the defect in the dipole's cell, with a search for lower electronic states, in our DFT code (680 atoms): 126 s on one H100.", "dielectric-dependent r²SCAN hybrid single point of the host alone in the dipole's cell, with a search for lower electronic states, in our DFT code (680 atoms): 114 s on one H100.", "r²SCAN relaxation of the host alone in the perfect supercell, with a search for lower electronic states, in our DFT code (672 atoms): 620 s on 32 vCPUs (AMD EPYC).", "r²SCAN relaxation of the defect in the perfect supercell, with a search for lower electronic states, in our DFT code, 3 runs (672 atoms): 38 to 45 s each on one H100.", "HSE06 single point of the defect in the perfect supercell, with a search for lower electronic states, in our DFT code (672 atoms): 85 s on one H100.", "HSE06 single point of the host alone in the perfect supercell, with a search for lower electronic states, in our DFT code (672 atoms): 86 s on one H200.", "dielectric-dependent r²SCAN hybrid single point of the defect in the perfect supercell, with a search for lower electronic states, in our DFT code (672 atoms): 113 s on one H100.", "dielectric-dependent r²SCAN hybrid single point of the host alone in the perfect supercell, with a search for lower electronic states, in our DFT code (672 atoms): 106 s on one H200."]}